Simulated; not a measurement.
{"formula": "Sn2SiF8", "space_group": "C2/m", "property": "orbital make-up of the electronic states", "method": {"name": "r²SCAN+rVV10, with Löwdin's projections of the states", "program": "our DFT code", "known_error": "In our tests on 61 crystals, our DFT code and VASP agreed within 0.05 eV on a centre and 1 point on a share nine times in ten, but another choice of orbitals often changes a share by 10 to 60% of itself, and typically moves a centre by 0.1 eV, or by 0.3 for an early metal's d and 0.7 for a metal's p."}, "notes": ["Our DFT code projects the states on free atoms' orbitals, made orthogonal by Löwdin's method, and our own script averages over energy, so counts and shares are approximate.", "A shell's centre is the mean energy of the middle 80% of its filled states, over all its element's atoms, and its marks are the means around their 10% and 90% points. Its count includes its share of the bonds, so a formally empty shell has one too.", "What a shell has below the lowest energy that is counted, as in the 2s bands of N, O and F, is left out, so its count can be short.", "Energies are from the valence-band top, and states are counted down to −12 eV, or −17 for Sn 5s. A shell may have gaps between its marks, so its centre is a mean and needn't be a level. Weight in a distant band can pull a mark far out, and the centre too.", "The shares of the highest filled and the lowest empty state are means over any states that are degenerate with them. Those within 0.3 eV can differ, since a flatter band nearby can outweigh that state.", "The rest of the states lies in shells that aren't named, such as most elements' outer s, or in no orbital, as between the atoms.", "These states are calculated without spin–orbit coupling, which would split Sn 5p.", "The remaining notes are on the crystal's structure and ground state.", "The gap of a halide in r²SCAN+rVV10 is typically 25 to 35% too narrow, by our tests."], "values": {"filled_shells": {"Sn 5s": {"electrons_per_atom": 1.8, "centre_eV": -2.67, "lower_mark_eV": -7.4, "upper_mark_eV": -0.1}, "Sn 5p": {"electrons_per_atom": 0.8, "centre_eV": -3.51, "lower_mark_eV": -6.6, "upper_mark_eV": -0.1}, "Si 3p": {"electrons_per_atom": 0.7, "centre_eV": -6.32, "lower_mark_eV": -7.3, "upper_mark_eV": -3.7}, "F 2p": {"electrons_per_atom": 5.6, "centre_eV": -4.09, "lower_mark_eV": -6.8, "upper_mark_eV": -2.6}}, "shares_within_0.3_eV_of_the_valence_band_top_percent": {"Sn 5s": 51, "F 2p": 29, "Sn 5p": 17, "Si 3p": 1, "the rest": 2}, "shares_within_0.3_eV_of_the_conduction_band_bottom_percent": {"Sn 5p": 79, "F 2p": 6, "Sn 5s": 3, "Si 3p": 1, "the rest": 11}, "shares_of_the_highest_filled_state_percent": {"Sn 5s": 50, "F 2p": 29, "Sn 5p": 19, "Si 3p": 1, "the rest": 2}, "shares_of_the_lowest_empty_state_percent": {"Sn 5p": 76, "F 2p": 10, "Sn 5s": 3, "Si 3p": 1, "the rest": 11}}, "structure": {"cell": {"a": 9.363, "b": 6.965, "c": 5.282, "beta": 105.7}, "sites": [["Sn", "4i", 0.3515, 0, 0.7142], ["Si", "2a", 0, 0, 0], ["F", "4i", 0.1092, 0, 0.7936], ["F", "4i", 0.402, 0, 0.1254], ["F", "8j", 0.1086, 0.1716, 0.1867]], "relaxed_in": "r²SCAN+rVV10", "starting_structure": "a calculated one from the Alexandria database"}, "ground_state": {"method": "r²SCAN+rVV10", "program": "our DFT code", "energy_above_hull_meV_per_atom": 24, "magnetic_order": "none"}, "run_times": {"this_property": ["Our DFT code, r²SCAN+rVV10 single point with density of states (11 atoms, 5×5×5 k-mesh, 1,100-point k-mesh for the density of states): 18 s on 16 vCPUs (AMD EPYC)."]}}